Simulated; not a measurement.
{"formula": "K2Cu(SeO4)2", "space_group": "P-1", "property": "band gap", "method": {"name": "HSE06, without phonons or spin–orbit coupling", "program": "dft", "known_error": "In our tests on nine magnetic oxides of copper, HSE06's gap was always wider than the measured one, by 1.4 eV on average."}, "notes": ["The least direct gap is taken within one spin.", "Excitations within a partly filled d shell can absorb light far below this gap.", "Coordinates of k are in the reciprocal axes of the conventional cell.", "The remaining notes are on the crystal's structure and ground state.", "r²SCAN can choose the wrong magnetic order, or give one to a crystal that really has none."], "caution": "The crystal's structure or ground state is in some doubt; see the notes after the results.", "structure": {"cell": {"a": 4.942, "b": 6.683, "c": 7.574, "alpha": 74.81, "beta": 86.51, "gamma": 74.44}, "sites": [["K", "2i", 0.2869, 0.3116, 0.3145], ["Cu", "1a", 0, 0, 0], ["Se", "2i", 0.4039, 0.2548, 0.7954], ["O", "2i", 0.2353, 0.1916, 0.9932], ["O", "2i", 0.2697, 0.504, 0.6859], ["O", "2i", 0.2691, 0.7553, 0.1473], ["O", "2i", 0.3925, 0.0885, 0.6749]], "relaxed_in": "r²SCAN", "starting_structure": "a guess, made by putting other elements into another crystal's structure, and relaxing or resizing it with learned potentials"}, "values": {"band_gap_eV": 4.1, "gap_type": "between opposite spins", "valence_top_at": "zone-boundary point k = (0, 0, 0.5)", "conduction_bottom_at": "zone-boundary point k = (0.5, 0.5, 0)", "least_direct_gap_eV": 4.63, "least_direct_gap_at": "zone-boundary point k = (0.5, 0.5, 0)", "sizes_of_the_largest_moments_within_atomic_spheres_μB": {"Cu": 0.76}}, "ground_state": {"method": "r²SCAN", "program": "dft", "energy_above_hull_meV_per_atom": 0, "band_gap_eV": 1.77, "magnetic_order": "ferromagnetic", "kind_of_order_is_decided_in_this_method": false}, "notes_on_the_results": {"notes": ["The valence top is in the majority spin, and the conduction bottom in the other.", "The remaining notes are on the crystal's structure and ground state.", "The magnetic order is undecided, since the lowest states are too close to rank with confidence.", "The gap depends on the order: in r²SCAN and on the same k-points, another state, with opposed spins and no net moment, has a gap that is 0.13 eV wider."]}, "run_times": {"this_property": ["HSE06 single point with band energies (13 atoms, 40 k-points, bands at 6 k-points, spin-polarised): 53 s on 16 vCPUs (Intel Xeon)."]}}